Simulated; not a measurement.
{"formula": "Cs2Pb(TeO3)2", "space_group": "R-3m", "property": "spin–orbit splittings at the band edges", "method": {"name": "r²SCAN with spin–orbit coupling", "program": "dft", "known_error": "In our tests on 11 semiconductors with no atom heavier than tellurium, r²SCAN's split-off energies were typically 5% under the measured ones (in Carrier and Wei, arXiv:cond-mat/0403409), while its gaps are usually too narrow, and its spin splittings have had only one test against measurement (Sakano et al., arXiv:1205.3005)."}, "notes": ["The bands, and so the gap, were made self-consistent with spin–orbit coupling, with no atom moved.", "The crystal has an inversion, which with time reversal keeps every level twofold, so no band's spins are split.", "Coordinates of k are in the reciprocal axes of the conventional cell.", "The remaining notes are on the crystal's structure and ground state.", "The gap in r²SCAN is typically 20 to 30% too narrow, by our tests.", "With spin–orbit coupling a gap in r²SCAN is usually too narrow, so it needn't be nearer the real one than the gap without."], "values": {"r²SCAN_gap_without_the_coupling_eV": 3.19, "r²SCAN_gap_with_the_coupling_eV": 2.97, "valence_top_at": "near k = (0.31, 0.36, 0.53)", "conduction_bottom_at": "zone-boundary point k = (0, 0, 1.5)", "valence_spin_splitting_meV": 0, "valence_spin_splitting_coefficient_α_eV_Å": 0, "conduction_spin_splitting_meV": 0, "conduction_spin_splitting_coefficient_α_eV_Å": 0}, "structure": {"cell": {"a": 6.301, "c": 21.352}, "sites": [["Cs", "6c", 0, 0, 0.1926], ["Pb", "3a", 0, 0, 0], ["Te", "6c", 0, 0, 0.3741], ["O", "18h", 0.154, 0.846, 0.588]], "relaxed_in": "r²SCAN", "starting_structure": "a calculated one, made by putting other elements into a structure from the Materials Project or the Crystallography Open Database and relaxing it with the learned potential PET-OMat"}, "ground_state": {"method": "r²SCAN", "program": "dft", "energy_above_hull_meV_per_atom": 10, "magnetic_order": "none"}, "notes_on_the_results": {"notes": ["Without the coupling, the conduction edge at the zone-boundary point k = (0, 0, 1.5) has three levels within 501 meV. With it, the second pair of levels there lies 627 meV higher than the first, and the third 798 meV higher. The closest fit to one threefold level has a split-off energy of 528 meV. That doesn't count as a value, since levels so far apart may be unrelated, and fit by chance.", "Without the coupling, the valence edge isn't a threefold level that lies clear of the other bands, so it gets no split-off energy."]}, "run_times": {"this_property": ["r²SCAN+SOC single point with band energies (11 atoms, 50 k-points, with a search for the band edges over many further k-points): 9 s on 16 vCPUs (Intel Xeon)."]}}